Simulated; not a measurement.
{"formula": "CuMg2InS4", "space_group": "I-42m", "property": "point defect", "of": {"defect": "Cu vacancy"}, "method": {"name": "DD-RSH-CAM supercell at one k-point, with the atoms held where r²SCAN left them after a search in PBEsol, and corrected for its size", "program": "VASP 6.6.1, with our DFT code for the band gap and the permittivities, and pydefect 0.10.1 for the correction"}, "notes": ["Charges from +1 to −1 were calculated, in a supercell of 48 atoms whose images lie 10.5 Å apart. There, at one mean-value k-point, away from Γ, VASP relaxed seven defect structures with PBEsol, and then, with r²SCAN, the best at each charge that the defect held. A relaxation stops, often at its first step in the second functional, once it is predicted to gain under 4 meV more in the first or 8 meV in the second, and that gain is counted. One that runs out of steps may have up to 50 meV left. The size correction (after Kumagai and Oba) uses a static permittivity of 7.9 to 8.0 by axis.", "The remaining notes are on the crystal's structure and ground state.", "r²SCAN puts Cu's and Ag's filled d levels too high, so such a compound's gap is typically 0.6 to 1.1 eV too narrow, and can close."], "structure": {"cell": {"a": 5.609, "c": 11.159}, "sites": [["Cu", "2a", 0, 0, 0], ["Mg", "4d", 0, 0.5, 0.25], ["In", "2b", 0, 0, 0.5], ["S", "8i", 0.2385, 0.2385, 0.1223]], "relaxed_in": "r²SCAN", "starting_structure": "a calculated one, made by putting other elements into a structure from the Materials Project or the Crystallography Open Database and relaxing it with the learned potential PET-OMat"}, "values": {"host_band_gap_eV": 3.33, "stable_charges": [0, -1], "further_charges_may_be_stable": true, "transition_levels": [{"charges": "0/-1", "above_valence_band_eV": 1.74, "below_conduction_band_eV": 1.6}]}, "ground_state": {"method": "r²SCAN", "program": "our DFT code", "energy_above_hull_meV_per_atom": 28, "magnetic_order": "none"}, "notes_on_the_results": {"notes": ["VASP then ran DD-RSH-CAM on two of the defect's structures and on the perfect cell, with the atoms held. Those are the states that were stable in r²SCAN or might become so, and the hybrid hasn't tested any other charge. The valence-band top is the perfect cell's highest level, moved by r²SCAN's step from its k-point to the true top, and the gap of 3.3 eV is DD-RSH-CAM's by our DFT code. DD-RSH-CAM's share of exact exchange falls from 100% at short range to 18% at long range, which is the inverse of the crystal's electronic permittivity, and is half way between at 0.4 Å. In our tests DD-RSH-CAM gives Cu₂O its measured gap, but makes those of CuCl, CuBr and CuI 0.5 to 0.8 eV too wide.", "As the Fermi level rises through the gap, the defect's charge goes from 0 to −1. (0/−1) lies 1.74 eV above the valence-band top and 1.60 eV below the conduction-band bottom. No positive state was found to be stable in the gap (but no starting structure put a second hole into the first one's distortion).", "Counting from the valence-band top, the study from r²SCAN's energies, in HSE06's gap of 2.4 eV, has (0/−1) at 0.45 eV. That puts (0/−1) 1.96 eV below HSE06's conduction-band bottom. That study's energy at a charge of 0 isn't plain r²SCAN's, whose self-interaction tends to spread a carrier. The trapped hole's energy is taken from its orbital, as calculated in the same structure without that carrier.", "At a charge of −1, its 4 nearest S (at first 2.33 Å away) move by under 0.05 Å on average. At a charge of 0, with one unpaired electron and 94% of the atoms' spin on one Cu, its 4 nearest S (at first 2.33 Å away) move by under 0.05 Å on average.", "With self-interaction taken out, the study in r²SCAN traps a hole 0.45 eV from the valence-band top, at a charge of 0. Methods can differ by half an eV or more on such a carrier, even on one structure."], "on_the_method": {"known_error": "This sort of defect wasn't checked systematically, but donors' levels deeper than 0.1 eV were 0.4 eV from measured ones on average, and anion vacancies' 0.2 eV."}}, "run_times": {"this_property": ["Our DFT code, r²SCAN DFPT permittivity and Born charges with their ground state (8 atoms, 5×5×5 k-mesh, further k-points of its own for the field's response): 19 s on 16 vCPUs (AMD EPYC).", "Our DFT code, RPA@r²SCAN dielectric matrix at one q-point with its ground state (8 atoms, 4 k-points, 732 empty bands, 150 eV screening cutoff): 13 s on 16 vCPUs (AMD EPYC).", "Our DFT code, DD-RSH-CAM single point (8 atoms, 75 k-points): 32 s on 16 vCPUs (AMD EPYC).", "Our DFT code, r²SCAN single point (8 atoms, 75 k-points): 8 s on 4 vCPUs (AMD EPYC).", "Our DFT code, HSE06 single point (8 atoms, 75 k-points): 22 s on 16 vCPUs (AMD EPYC).", "Our DFT code, r²SCAN single point with band energies (8 atoms, 5×5×5 k-mesh, bands at 4 k-points): 8 s on 4 vCPUs (AMD EPYC).", "Our DFT code, r²SCAN DFPT Γ-point phonons, permittivity and Born charges with their ground state (8 atoms, 5×5×5 k-mesh, further k-points of its own for the field's response): 29 s on 16 vCPUs (AMD EPYC).", "pydefect, finite-size charge corrections, 10 runs: 2 to 3 s each on 4 vCPUs, summing to 23 s.", "Its runs, timed or not, include those on the perfect crystal, and the semilocal search for the defect's structures."]}}